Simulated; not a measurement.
{"formula": "Pb4Zr2Ta2O13", "space_group": "P1", "property": "Pockels effect", "method": {"name": "r²SCAN perturbation theory for χ⁽²⁾, the Raman tensors, the Born charges and the vibrations at Γ, in a clamped cell at 0 K and at low optical frequency", "program": "The DFT code, with our own scripts for combining those by Veithen, Gonze and Ghosez's formula", "known_error": "The error of these figures isn't known, since our tests against measurement counted no such run."}, "notes": ["Where a cation has a lone pair, as Pb, Bi and Sn can, r²SCAN can greatly overstate the polar distortion, as it did in PbTiO₃ and Sn₂P₂S₆.", "The values leave out spin–orbit coupling.", "The remaining notes are on the crystal's structure and ground state.", "The gap in r²SCAN is typically 20 to 30% too narrow, by our tests.", "With spin–orbit coupling a gap in r²SCAN is usually too narrow, so it needn't be nearer the real one than the gap without."], "caution": "Some of these results are doubtful; see the notes after them.", "values": {"largest_r_pm_per_V": null, "largest_n3r_pm_per_V": null, "largest_n3r_over_the_permittivity_along_the_field_pm_per_V": null}, "structure": {"cell": {"a": 7.605, "b": 7.61, "c": 7.609, "alpha": 90.02, "beta": 119.96, "gamma": 119.99}, "sites": [["Pb", "1a", 0, 0, 0], ["Pb", "1a", -0.0403, 0.48, 0.0283], ["Pb", "1a", 0.4498, 0.5188, -0.0183], ["Pb", "1a", 0.502, 0.5006, 0.5016], ["Zr", "1a", -0.0349, 0.4975, 0.5009], ["Zr", "1a", 0.4647, 0.9978, 0.0011], ["Ta", "1a", -0.0302, 1.0023, 0.4966], ["Ta", "1a", 0.4717, 0.9953, 0.5045], ["O", "1a", 0.0964, 0.3035, 0.5743], ["O", "1a", 0.1915, 0.0538, 0.8155], ["O", "1a", 0.2107, 0.0564, 0.4413], ["O", "1a", 0.2268, 0.3699, 0.1323], ["O", "1a", 0.218, 0.6873, 0.424], ["O", "1a", 0.2295, 0.6672, 0.8309], ["O", "1a", 0.3264, 0.9451, 0.1889], ["O", "1a", 0.6009, 0.0706, 0.8088], ["O", "1a", 0.6888, 0.3074, 0.5497], ["O", "1a", 0.7112, 0.9386, 0.5596], ["O", "1a", 0.7164, 0.9237, 0.195], ["O", "1a", 0.7357, 0.32, 0.1783], ["O", "1a", 0.8217, 0.6832, 0.4454]], "relaxed_in": "r²SCAN", "starting_structure": "a guess, made by putting other elements into another crystal's structure, and relaxing or resizing it with learned potentials"}, "ground_state": {"method": "r²SCAN", "program": "dft", "energy_above_hull_meV_per_atom": 0, "magnetic_order": "none"}, "notes_on_the_results": {"notes": ["This run failed a check, so its figures are only in these notes, as calculated, and aren't given as values. A polar vibration, at 9 cm⁻¹, is too near zero to tell whether the crystal would distort, since for such a vibration a real frequency under 20 cm⁻¹ can't be told from an imaginary one. That vibration's kinetic energy is 71% Pb and 18% O. The polar vibrations' springs are so weak, above all that of the one at 9 cm⁻¹, that an error of 0.06 eV/Å² in the force constants could change the result by more than a quarter.", "The electrons' response keeps r²SCAN's own gap, which is about 2.3 eV on its k-mesh, though a mesh can miss the band edges. The cell is clamped, as above its acoustic resonances, so the part that a piezoelectric strain adds is left out.", "r in pm/V, with its electrons' and its ions' parts in brackets, and x along a and y in the plane of a and b: r₅₃ = +79.8 (+0.07, +79.8), r₅₂ = +65.5 (+0.13, +65.4), r₆₃ = +53.2 (+0.13, +53.1), r₆₂ = +48.6 (−0.01, +48.6), r₂₃ = +48.2 (−0.39, +48.6), r₄₃ = +47.8 (+0.08, +47.7), and the other independent entries are smaller.", "The largest coefficient for any polarisation of the light and direction of the field is 182 pm/V, for light polarised at θ = 58° from z and φ = 47° from x, and a field at θ = 40° from z and φ = 87° from x. The clamped permittivity along that field is 1445.", "Of that coefficient, taken as positive, the electrons give +0.01 pm/V and the ions +181. The ions' largest part comes from the vibration at 9 cm⁻¹ (+170 pm/V, with its kinetic energy 71% on Pb and 18% on O). An error of 0.06 eV/Å² in the force constants could change the largest r by up to about 555 pm/V.", "The electrons' refractive index n at low frequency is 2.326 for light polarised at θ = 87° from z and φ = −1° from x; 2.331 at θ = 56° from z and φ = −93° from x; 2.366 at θ = 34° from z and φ = 93° from x (x lies along a, and z is normal to a and b). A field E changes the refractive index n by −n³rE/2.", "The product n³r reaches 2356 pm/V, for about the same light and field as r.", "The ratio of n³r to the clamped permittivity along the field reaches 6.04 pm/V, for light polarised at θ = 59° from z and φ = 42° from x, and a field at θ = 89° from z and φ = −167° from x. There n is 2.347, the clamped permittivity is 64.3, and r is 30.0 pm/V, of which the electrons give +0.36 pm/V and the ions +29.7. The ions' largest parts come from the vibrations at 9 cm⁻¹ (+23.5 pm/V, with its kinetic energy 71% on Pb and 18% on O) and 155 cm⁻¹ (+3.57 pm/V, with 73% on O and 18% on Ta). An error of 0.06 eV/Å² in the force constants could change the r in the largest n³r over the permittivity by up to about 77.0 pm/V.", "The remaining notes are on the crystal's structure and ground state.", "The crystal's relaxation moved far from the starting structure.", "The crystal's structure is within 0.1 Å of space group Cm."]}, "run_times": {"this_property": ["r²SCAN DFPT Raman tensors and χ⁽²⁾ with their ground state (21 atoms, 3×3×3 k-mesh, 6×6×6 k-mesh for the field's response in a reduced basis): 2.3 h on 16 vCPUs (AMD EPYC).", "r²SCAN DFPT Γ-point phonons, permittivity and Born charges with their ground state (21 atoms, 48 k-points, 288-point k-mesh for the field's response in a reduced basis): 44 min on 16 vCPUs (AMD EPYC).", "Together these used 49 vCPU-hours."]}}